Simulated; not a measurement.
{"formula": "NaBiO3", "space_group": "R-3", "property": "relaxed structure and ground state", "method": {"name": "r²SCAN+D3", "program": "dft", "in_general": "The crystal is relaxed with density functional theory in a plane-wave PAW code, using r²SCAN+D3, with spin. That is r²SCAN, a meta-GGA functional, with the D3(BJ) correction for dispersion forces. DFT starts from a learned potential's guess (PET-MAD or PET-OMat) where that lies near the starting structure, and from the starting structure too where the guess goes far. A few collinear magnetic orders are tried wherever a moment survives, and the relaxation keeps the starting symmetry unless such an order lowers it. All this is at 0 K, for perfectly ordered crystals, without zero-point energy, spin–orbit coupling or a Hubbard U. D3 adds an attraction between pairs of atoms, whose strength goes by their elements and their numbers of neighbours. It is used with Becke–Johnson damping and without its three-body term. D4 has one, but its pair terms differ too, since they depend on charges and have other fitted numbers. In the binding between layers, chains or molecules, that difference outweighed the triples in about half of 38 crystals that we compared. For some elements the pairs' strength can change abruptly with the number of neighbours, which put steps of up to 75 meV per atom in the energies of their measured crystals as we scaled the cells. Such steps turned up with Cr, Mn, Fe, Co, Ni, Ge, Mo, Tc, Ru, Pd, In, Sn, W, Re, Tl and Pb, though seldom with some of them."}, "values": {"volume_Å3_per_atom": 14.06, "density_g_per_cm3": 6.61, "formation_energy_eV_per_atom": -1.319, "band_gap_eV": 1.76, "least_direct_gap_eV": 1.9, "magnetic_order": "none"}, "structure": {"cell": {"a": 5.569, "c": 15.7}, "sites": [["Na", "6c", 0, 0, 0.139], ["Bi", "6c", 0, 0, 0.3439], ["O", "18f", 0.0176, 0.3864, 0.9246]], "relaxed_in": "r²SCAN+D3", "starting_structure": "a measured one from the Crystallography Open Database", "before_relaxation": {"space_group": "R-3", "cell": {"a": 5.567, "c": 15.989}, "sites": [["Na", "6c", 0, 0, 0.1446], ["Bi", "6c", 0, 0, 0.3428], ["O", "18f", 0.0174, 0.3888, 0.9256]]}}, "measured": ["Measured at an unlisted temperature: a = 5.567 Å and c = 15.989 Å (Kumada et al., Materials Research Bulletin 35, 2397, 2000; COD 1526788). The relaxed volume is 1.7% smaller. In the measured cell, the relaxed fractional coordinates put every atom within 0.09 Å of its measured place."], "notes_on_the_results": {"notes": ["Relaxed NaBiO₃: space group R-3, 10 atoms in the primitive cell, 14.06 Å³ per atom, 6.61 g/cm³", "Neighbours: Na has 6 O (3 at 2.33 and 3 at 2.50 Å) [NaO₆ octahedron, angles 70 to 103°]. Bi has 6 O (3 at 2.09 and 3 at 2.15 Å) [BiO₆ octahedron, angles 80 to 98°]. O has 2 Bi at 2.09 and 2.15 Å and 2 Na at 2.33 and 2.50 Å. The shortest Na–Bi distance is 3.22 Å, Bi–Bi 3.23 Å and Na–Na 3.33 Å.", "Formation energy: −1.319 eV per atom, from bcc Na (space group Im-3m), rhombohedral Bi (space group R-3m) and O₂ molecules.", "Magnetism: no moments survive from a start with parallel spins.", "Band gap (r²SCAN+D3): 1.76 eV, indirect, from a point near k = (0.53, −0.39, 0.33) to Γ. The least direct gap is 1.90 eV, at Γ. Here k is in the reciprocal axes of the conventional cell."]}, "run_times": {"this_calculation": ["r²SCAN+D3 single point, 2 runs (10 atoms): 8 s (320 k-points) and 13 s (4×4×4 k-mesh, spin-polarised) on 4 vCPUs (Intel Xeon).", "r²SCAN+D3 relaxation (10 atoms, 4×4×4 k-mesh, 6 steps): 8 s on 4 vCPUs (Intel Xeon).", "r²SCAN+D3 single point with band energies, 2 runs (10 atoms, 4×4×4 k-mesh): 6 s (bands at 41 k-points) and 9 s (bands at 89 k-points) on 4 vCPUs (Intel Xeon).", "s-dftd3, D3 dispersion energies at several volumes (10 atoms): 1 s on 4 vCPUs (Intel Xeon).", "Together these used 3.0 vCPU-minutes."]}}